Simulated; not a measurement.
{"formula": "C10H12N2", "space_group": "Cc", "property": "spin–orbit splittings at the band edges", "method": {"name": "r²SCAN with spin–orbit coupling", "program": "dft", "known_error": "In our tests on 11 semiconductors with no atom heavier than tellurium, r²SCAN's split-off energies were typically 5% under the measured ones (in Carrier and Wei, arXiv:cond-mat/0403409), while its gaps are usually too narrow, and its spin splittings have had only one test against measurement (Sakano et al., arXiv:1205.3005)."}, "notes": ["The bands, and so the gap, were made self-consistent with spin–orbit coupling, with no atom moved.", "Coordinates of k are in the reciprocal axes of the conventional cell.", "The remaining notes are on the crystal's structure and ground state.", "In a crystal of molecules, the gap in r²SCAN+rVV10 was typically 35 to 45% narrower than by G₀W₀ in our tests."], "values": {"r²SCAN_gap_without_the_coupling_eV": 2.95, "r²SCAN_gap_with_the_coupling_eV": 2.95, "valence_top_at": "zone-boundary point k = (0.5, 0.5, 0)", "conduction_bottom_at": "near k = (0.44, 0, −0.42)", "valence_spin_splitting_meV": 0, "valence_spin_splitting_coefficient_α_eV_Å": "under 0.05", "conduction_spin_splitting_meV": 0}, "structure": {"cell": {"a": 4.977, "b": 16.367, "c": 10.023, "beta": 95.24}, "sites": [["C", "4a", 0, 0.0133, 0], ["C", "4a", 0.0316, 0.3286, 0.624], ["C", "4a", 0.0538, 0.3102, 0.388], ["C", "4a", 0.2092, 0.394, 0.6234], ["C", "4a", 0.2324, 0.3751, 0.3866], ["C", "4a", 0.2499, 0.2821, 0.0078], ["C", "4a", 0.2807, 0.0786, 0.4266], ["C", "4a", 0.2981, 0.0846, 0.5809], ["C", "4a", 0.3108, 0.4182, 0.504], ["C", "4a", 0.4493, 0.2139, 0.0066], ["H", "4a", 0.0722, 0.0104, 0.7095], ["H", "4a", 0.0439, 0.2579, 0.0006], ["H", "4a", 0.2025, 0.1351, 0.3786], ["H", "4a", 0.2649, 0.3235, 0.9235], ["H", "4a", 0.266, 0.1466, 0.6167], ["H", "4a", 0.2697, 0.4262, 0.7161], ["H", "4a", 0.2799, 0.3178, 0.0999], ["H", "4a", 0.3152, 0.3932, 0.2947], ["H", "4a", 0.4771, 0.0666, 0.3897], ["H", "4a", 0.4924, 0.0628, 0.6277], ["H", "4a", 0.4538, 0.1899, 0.2171], ["H", "4a", 0.4935, 0.2228, 0.796], ["N", "4a", 0.0808, 0.0301, 0.6121], ["N", "4a", 0.0962, 0.0108, 0.3903]], "relaxed_in": "r²SCAN+rVV10", "starting_structure": "a measured one from the Crystallography Open Database"}, "ground_state": {"method": "r²SCAN+rVV10", "program": "dft", "energy_above_hull_meV_per_atom": 140, "magnetic_order": "none"}, "notes_on_the_results": {"notes": ["Without the coupling, neither edge is a threefold level that lies clear of the other bands, so no split-off energy is given.", "Spins at the valence edge: the band's two branches lie within 1 meV of each other. Near the zone-boundary point k = (0.5, 0.5, 0) they have no splitting that is linear in k, or one with a coefficient under 0.05 eV Å.", "Spins at the conduction edge: the band's two branches lie within 1 meV of each other. The edge is a valley away from the k-points at which time reversal makes them meet, so it has no linear coefficient."]}, "run_times": {"this_property": ["r²SCAN single point (48 atoms, 24 k-points): 20 s on 4 vCPUs (AMD EPYC).", "r²SCAN single point (48 atoms, 108 k-points): 17 s on 16 vCPUs (AMD EPYC).", "r²SCAN single point with band energies, 2 runs (48 atoms, 24 k-points): 14 s (bands at 31 k-points) and 29 s (bands at 68 k-points) on 16 vCPUs.", "r²SCAN+SOC single point with band energies (48 atoms, 24 k-points, with a search for the band edges over many further k-points): 92 s on 16 vCPUs (AMD EPYC).", "Together these used 42 vCPU-minutes."]}}